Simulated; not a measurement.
{"formula": "CuIn2AsTe2", "space_group": "I-4m2", "property": "piezoelectric response", "method": {"name": "r²SCAN+rVV10, from the Berry phases and stresses of strained cells, the Born charges and the vibrations at Γ, at 0 K, with the response to a field in r²SCAN", "program": "dft", "known_error": "In our tests of r²SCAN on three crystals like wurtzite, d₃₃ was 2 to 20% from the measured one, and a soft crystal's coefficients, or those whose electrons' and atoms' parts largely cancel, can be much further off."}, "notes": ["The coefficients are the independent ones of one domain, in Voigt's notation, with x along a and y in the plane of a and b. e is for a held strain, and d for a free crystal.", "The values leave out spin–orbit coupling.", "The remaining notes are on the crystal's structure and ground state.", "r²SCAN+rVV10 puts Cu's and Ag's filled d levels too high, so such a compound's gap is typically 0.6 to 1.1 eV too narrow, and can close.", "With spin–orbit coupling a gap in r²SCAN+rVV10 is usually too narrow, so it needn't be nearer the real one than the gap without."], "caution": "Some of these results are doubtful; see the notes after them.", "structure": {"cell": {"a": 4.356, "c": 18.505}, "sites": [["Cu", "2a", 0, 0, 0], ["In", "4e", 0, 0, 0.3309], ["As", "2c", 0, 0.5, 0.25], ["Te", "4f", 0, 0.5, 0.5735]], "relaxed_in": "r²SCAN+rVV10", "starting_structure": "a calculated one, made by putting other elements into a structure from the Materials Project or the Crystallography Open Database and relaxing it with the learned potential PET-OMat"}, "values": {"largest_longitudinal_e_C_per_m2": null, "largest_longitudinal_d_pC_per_N": null, "largest_shear_d_pC_per_N": null, "size_of_hydrostatic_d_pC_per_N": null, "largest_longitudinal_g_mV_m_per_N": null, "largest_thickness_coupling_k2_percent": null, "largest_shear_thickness_coupling_k2_percent": null, "largest_clamped_film_e31f_C_per_m2": null, "largest_harvesting_figure_GPa": null, "e_C_per_m2": null, "d_pC_per_N": null}, "ground_state": {"method": "r²SCAN+rVV10", "program": "dft", "energy_above_hull_meV_per_atom": 2, "magnetic_order": "none"}, "notes_on_the_results": {"notes": ["The numbers that follow are only as calculated, and are too unsure to count as results. In r²SCAN+rVV10 the least direct gap is only 0.13 eV, which is too small for us to rely on the response to a field.", "Piezoelectric stress coefficients, with x along a and y in the plane of a and b: e₁₅ = −0.01 and e₃₁ = −0.04 C/m². Strain coefficients, for a free crystal, as calculated but too unsure to count: d₁₅ = −0.4 and d₃₁ = −0.6 pC/N.", "Elastic constants, with the atoms free and no field: C₁₁ = 92.0, C₁₂ = 27.0, C₁₃ = 44.9, C₃₃ = 75.5, C₄₄ = 32.0 and C₆₆ = 14.7 GPa.", "The longitudinal e is largest in size along (x, y, z) = (0.82, 0.00, 0.58), at −0.02 C/m². Of that, −0.78 comes from the electrons with the atoms held, and +0.76 from the atoms' shifts.", "A plate's most nearly longitudinal thickness vibration has a coupling k² of under 0.1%, however the plate is cut. A shear thickness vibration's k² is under 0.1% in any cut.", "In a film that its substrate holds in the plane, the transverse coefficient e₃₁,f, which is the charge on its faces for a stretch in the plane, is up to 0.04 C/m² in size, with the film's normal along c. The harvesting figure e₃₁,f²/ε is under 0.1 GPa.", "In size, the largest longitudinal d is 0.4 pC/N, along (x, y, z) = (0.82, 0.00, 0.58). The largest voltage coefficient g of a plate with electrodes on its faces, which is d over the free crystal's permittivity, both along its normal, is 2.6 mV m/N, along (x, y, z) = (0.81, 0.00, 0.58). The largest shear coefficient of any cut is 1.2 pC/N in size, with the field along c, and the shear in the plane normal to the field. The crystal isn't polar, so an equal pressure on all sides gives no polarisation.", "No total e here reaches 0.1 C/m², and two programs' values can differ by 0.02 C/m², so e and the figures that follow from it are rough."]}, "run_times": {"this_property": ["r²SCAN+rVV10 finite-difference Γ-point phonons with their ground state (6 atoms, 243 k-points): 4.0 min on 16 vCPUs (AMD EPYC).", "r²SCAN DFPT permittivity and Born charges with their ground state (6 atoms, 243 k-points, 2,592-point k-mesh for the field's response in a reduced basis): 3.1 min on 16 vCPUs (AMD EPYC).", "r²SCAN+rVV10 single point with Berry-phase polarisation, 5 runs (6 atoms, 11×11×11 k-mesh): 28 to 63 s each on 16 vCPUs (AMD EPYC), summing to 3.6 min.", "Together these used 2.8 vCPU-hours."]}}